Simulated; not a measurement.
{"series": "recombinative desorption, as the top layers change (reaction: Cl* + H* → HCl(g); crystal: Si; face: (001)-2×1; cover of the other sites: none; site: neighbouring atoms of two dimers in one row)", "what_changes": "the top layers", "about": "These values are gathered from the members' own records, and the series may have further members that aren't given here. A pair of members is compared in the methods that have both. The methods disagree on it if two put it in opposite orders, each by more than any stated margin, and it's otherwise too close to tell if one is within that margin. Signs are counted likewise. A percentage is null where the mean size is within the margin. Agreement between methods doesn't show that they're right.", "quantities": [{"quantity": "the barrier from the lowest earlier minimum on the surface to the saddle, in eV", "methods_and_checks": ["Plane-wave PAW DFT on slabs in the DFT code, with no zero-point terms. A learned potential proposed the structures, r²SCAN+rVV10 converged them, and any other method is a single point on those. This sort of step missed our check against measurements. Against 6 measured barriers to the desorption of H₂ from Si, Ge and diamond, and of HCl and HBr from Ge, with zero-point terms added and the lowest of our mechanisms for each, r²SCAN+rVV10 was off by 0.33 eV on average (15% of their mean size), and too high in 4. On the same structures the error was 0.34 eV (15%) in HSE06-D3(BJ), 0.43 eV (19%) in rev-vdW-DF2, 0.49 eV (21%) in RPBE. Of 8 differences over 0.3 eV between those cases, r²SCAN+rVV10 had the right sign in 8, and was off by 0.63 eV (39%) on average. Most of the references rest on desorption peaks with an assumed prefactor, and are uncertain by about 15%. The largest misses, on diamond, are each for one mechanism. RPBE has no dispersion term, so can put a state that dispersion binds, as it does a large adsorbed molecule, far too high. The methods' agreement is therefore also counted without it."], "members": [{"member": "the crystal's own, at neighbouring atoms of two dimers in one row (Si–Cl and Si–H)", "note": "The path rises with no saddle."}, {"member": "with its top layer of Ge, at neighbouring atoms of two dimers in one row (Ge–Cl and Ge–H)", "r²SCAN+rVV10": 1.31, "HSE06-D3(BJ)": 1.29, "rev-vdW-DF2": 1.11, "RPBE": 1.13}, {"member": "with its top three layers of Ge, at neighbouring atoms of two dimers in one row (Ge–Cl and Ge–H)", "note": "Its own record lists a doubt.", "r²SCAN+rVV10": 1.27, "HSE06-D3(BJ)": 1.24, "rev-vdW-DF2": 1.05, "RPBE": 1.06}, {"member": "with its top two layers of Ge, at neighbouring atoms of two dimers in one row (Ge–Cl and Ge–H)", "note": "Its own record lists a doubt.", "r²SCAN+rVV10": 1.27, "HSE06-D3(BJ)": 1.24, "rev-vdW-DF2": 1.05, "RPBE": 1.07}], "agreement": {"margin": 0.03, "all methods but RPBE": {"on_each_member's_sign": {"agree": 3, "disagree": 0}, "on_each_pair's_order": {"agree": 2, "disagree": 0, "too_close_to_tell": 1}}, "all methods": {"on_each_member's_sign": {"agree": 3, "disagree": 0}, "on_each_pair's_order": {"agree": 2, "disagree": 0, "too_close_to_tell": 1}}, "HSE06-D3(BJ) against r²SCAN+rVV10": {"on_each_member's_sign": {"agree": 3, "disagree": 0}, "on_each_pair's_order": {"agree": 2, "disagree": 0, "too_close_to_tell": 1}, "mean_difference": -0.0267, "mean_absolute_difference_as_percent_of_the_mean_size": 2.1, "mean_absolute_difference_in_changes_between_members_as_percent_of_their_mean_size": null}, "rev-vdW-DF2 against r²SCAN+rVV10": {"on_each_member's_sign": {"agree": 3, "disagree": 0}, "on_each_pair's_order": {"agree": 2, "disagree": 0, "too_close_to_tell": 1}, "mean_difference": -0.213, "mean_absolute_difference_as_percent_of_the_mean_size": 16.6, "mean_absolute_difference_in_changes_between_members_as_percent_of_their_mean_size": null}, "RPBE against r²SCAN+rVV10": {"on_each_member's_sign": {"agree": 3, "disagree": 0}, "on_each_pair's_order": {"agree": 2, "disagree": 0, "too_close_to_tell": 1}, "mean_difference": -0.197, "mean_absolute_difference_as_percent_of_the_mean_size": 15.3, "mean_absolute_difference_in_changes_between_members_as_percent_of_their_mean_size": null}}}, {"quantity": "the largest rise on the whole way from the reactants to the products, any desorption included, in eV", "methods_and_checks": ["Plane-wave PAW DFT on slabs in the DFT code, with no zero-point terms. A learned potential proposed the structures, r²SCAN+rVV10 converged them, and any other method is a single point on those. This sort of step missed our check against measurements. Against 6 measured barriers to the desorption of H₂ from Si, Ge and diamond, and of HCl and HBr from Ge, with zero-point terms added and the lowest of our mechanisms for each, r²SCAN+rVV10 was off by 0.33 eV on average (15% of their mean size), and too high in 4. On the same structures the error was 0.34 eV (15%) in HSE06-D3(BJ), 0.43 eV (19%) in rev-vdW-DF2, 0.49 eV (21%) in RPBE. Of 8 differences over 0.3 eV between those cases, r²SCAN+rVV10 had the right sign in 8, and was off by 0.63 eV (39%) on average. Most of the references rest on desorption peaks with an assumed prefactor, and are uncertain by about 15%. The largest misses, on diamond, are each for one mechanism. RPBE has no dispersion term, so can put a state that dispersion binds, as it does a large adsorbed molecule, far too high. The methods' agreement is therefore also counted without it."], "members": [{"member": "the crystal's own, at neighbouring atoms of two dimers in one row (Si–Cl and Si–H)", "note": "No saddle was found.", "r²SCAN+rVV10": 2.8, "HSE06-D3(BJ)": 2.67, "rev-vdW-DF2": 2.35, "RPBE": 2.03}, {"member": "with its top layer of Ge, at neighbouring atoms of two dimers in one row (Ge–Cl and Ge–H)", "r²SCAN+rVV10": 1.76, "HSE06-D3(BJ)": 1.71, "rev-vdW-DF2": 1.5, "RPBE": 1.14}, {"member": "with its top three layers of Ge, at neighbouring atoms of two dimers in one row (Ge–Cl and Ge–H)", "note": "Its own record lists a doubt.", "r²SCAN+rVV10": 1.71, "HSE06-D3(BJ)": 1.66, "rev-vdW-DF2": 1.39, "RPBE": 1.06}, {"member": "with its top two layers of Ge, at neighbouring atoms of two dimers in one row (Ge–Cl and Ge–H)", "note": "Its own record lists a doubt.", "r²SCAN+rVV10": 1.72, "HSE06-D3(BJ)": 1.66, "rev-vdW-DF2": 1.41, "RPBE": 1.07}], "agreement": {"margin": 0.03, "all methods but RPBE": {"on_each_member's_sign": {"agree": 4, "disagree": 0}, "on_each_pair's_order": {"agree": 5, "disagree": 0, "too_close_to_tell": 1}}, "all methods": {"on_each_member's_sign": {"agree": 4, "disagree": 0}, "on_each_pair's_order": {"agree": 5, "disagree": 0, "too_close_to_tell": 1}}, "HSE06-D3(BJ) against r²SCAN+rVV10": {"on_each_member's_sign": {"agree": 4, "disagree": 0}, "on_each_pair's_order": {"agree": 5, "disagree": 0, "too_close_to_tell": 1}, "mean_difference": -0.0725, "mean_absolute_difference_as_percent_of_the_mean_size": 3.6, "mean_absolute_difference_in_changes_between_members_as_percent_of_their_mean_size": 7.6}, "rev-vdW-DF2 against r²SCAN+rVV10": {"on_each_member's_sign": {"agree": 4, "disagree": 0}, "on_each_pair's_order": {"agree": 5, "disagree": 0, "too_close_to_tell": 1}, "mean_difference": -0.335, "mean_absolute_difference_as_percent_of_the_mean_size": 16.8, "mean_absolute_difference_in_changes_between_members_as_percent_of_their_mean_size": 17.5}, "RPBE against r²SCAN+rVV10": {"on_each_member's_sign": {"agree": 4, "disagree": 0}, "on_each_pair's_order": {"agree": 5, "disagree": 0, "too_close_to_tell": 1}, "mean_difference": -0.672, "mean_absolute_difference_as_percent_of_the_mean_size": 33.7, "mean_absolute_difference_in_changes_between_members_as_percent_of_their_mean_size": 13.6}}}, {"quantity": "the reaction energy, in eV", "methods_and_checks": ["Plane-wave PAW DFT on slabs in the DFT code, with no zero-point terms. A learned potential proposed the structures, r²SCAN+rVV10 converged them, and any other method is a single point on those. This sort of step missed our check against measurements. Against 6 measured barriers to the desorption of H₂ from Si, Ge and diamond, and of HCl and HBr from Ge, with zero-point terms added and the lowest of our mechanisms for each, r²SCAN+rVV10 was off by 0.33 eV on average (15% of their mean size), and too high in 4. On the same structures the error was 0.34 eV (15%) in HSE06-D3(BJ), 0.43 eV (19%) in rev-vdW-DF2, 0.49 eV (21%) in RPBE. Of 8 differences over 0.3 eV between those cases, r²SCAN+rVV10 had the right sign in 8, and was off by 0.63 eV (39%) on average. Most of the references rest on desorption peaks with an assumed prefactor, and are uncertain by about 15%. The largest misses, on diamond, are each for one mechanism. RPBE has no dispersion term, so can put a state that dispersion binds, as it does a large adsorbed molecule, far too high. The methods' agreement is therefore also counted without it."], "members": [{"member": "the crystal's own, at neighbouring atoms of two dimers in one row (Si–Cl and Si–H)", "r²SCAN+rVV10": 2.8, "HSE06-D3(BJ)": 2.67, "rev-vdW-DF2": 2.35, "RPBE": 2.03}, {"member": "with its top layer of Ge, at neighbouring atoms of two dimers in one row (Ge–Cl and Ge–H)", "r²SCAN+rVV10": 1.76, "HSE06-D3(BJ)": 1.71, "rev-vdW-DF2": 1.5, "RPBE": 1.14}, {"member": "with its top three layers of Ge, at neighbouring atoms of two dimers in one row (Ge–Cl and Ge–H)", "note": "Its own record lists a doubt.", "r²SCAN+rVV10": 1.71, "HSE06-D3(BJ)": 1.66, "rev-vdW-DF2": 1.39, "RPBE": 1.03}, {"member": "with its top two layers of Ge, at neighbouring atoms of two dimers in one row (Ge–Cl and Ge–H)", "note": "Its own record lists a doubt.", "r²SCAN+rVV10": 1.72, "HSE06-D3(BJ)": 1.66, "rev-vdW-DF2": 1.41, "RPBE": 1.06}], "agreement": {"margin": 0.03, "all methods but RPBE": {"on_each_member's_sign": {"agree": 4, "disagree": 0}, "on_each_pair's_order": {"agree": 5, "disagree": 0, "too_close_to_tell": 1}}, "all methods": {"on_each_member's_sign": {"agree": 4, "disagree": 0}, "on_each_pair's_order": {"agree": 5, "disagree": 0, "too_close_to_tell": 1}}, "HSE06-D3(BJ) against r²SCAN+rVV10": {"on_each_member's_sign": {"agree": 4, "disagree": 0}, "on_each_pair's_order": {"agree": 5, "disagree": 0, "too_close_to_tell": 1}, "mean_difference": -0.0725, "mean_absolute_difference_as_percent_of_the_mean_size": 3.6, "mean_absolute_difference_in_changes_between_members_as_percent_of_their_mean_size": 7.6}, "rev-vdW-DF2 against r²SCAN+rVV10": {"on_each_member's_sign": {"agree": 4, "disagree": 0}, "on_each_pair's_order": {"agree": 5, "disagree": 0, "too_close_to_tell": 1}, "mean_difference": -0.335, "mean_absolute_difference_as_percent_of_the_mean_size": 16.8, "mean_absolute_difference_in_changes_between_members_as_percent_of_their_mean_size": 17.5}, "RPBE against r²SCAN+rVV10": {"on_each_member's_sign": {"agree": 4, "disagree": 0}, "on_each_pair's_order": {"agree": 5, "disagree": 0, "too_close_to_tell": 1}, "mean_difference": -0.682, "mean_absolute_difference_as_percent_of_the_mean_size": 34.2, "mean_absolute_difference_in_changes_between_members_as_percent_of_their_mean_size": 14.2}}}]}